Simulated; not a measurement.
{"formula": "CuScW2O8", "space_group": "P-1", "property": "lattice thermal conductivity", "of": {"temperature_K": 300}, "method": {"name": "the phonons' Boltzmann equation by relaxation times, with three-phonon and isotope scattering, and wave-like tunnelling between branches, on forces from r²SCAN", "program": "The DFT code and phono3py 4.13, with our own scripts for the force constants", "known_error": "In our tests near 300 K, some in PBEsol, crystals that were too anharmonic for this method or had imaginary modes came out at 0.3 to 4 times the measured value."}, "notes": ["The crystal is taken as perfectly ordered, and any mixing of its elements on one kind of site, as in a solid solution, would usually lower the conductivity, and greatly if their masses differ widely.", "The values leave out spin–orbit coupling.", "The remaining notes are on the crystal's structure and ground state.", "r²SCAN binds monovalent Cu in oxides too weakly against divalent Cu and the metal, by about 0.1 eV for each Cu atom in our test against measurement. So it makes Cu₂O unstable against CuO and Cu, though the real one is stable.", "r²SCAN puts Cu's and Ag's filled d levels too high, so such a compound's gap is typically 0.8 to 1.5 eV too narrow, and can close."], "caution": "Some of these results are doubtful; see the notes after them.", "values": {"conductivity_W_per_m_K": null}, "structure": {"cell": {"a": 4.983, "b": 5.815, "c": 5.874, "alpha": 69.3, "beta": 65.46, "gamma": 89.54}, "sites": [["Cu", "1a", 0, 0, 0], ["Sc", "1e", 0.5, 0.5, 0], ["W", "2i", 0.2581, 0.8197, 0.4863], ["O", "2i", 0.1678, 0.1767, 0.2967], ["O", "2i", 0.2521, 0.6954, 0.251], ["O", "2i", 0.2784, 0.5617, 0.7531], ["O", "2i", 0.343, 0.0324, 0.7026]], "relaxed_in": "r²SCAN", "starting_structure": "a calculated one from the Alexandria database"}, "ground_state": {"method": "r²SCAN", "program": "dft", "energy_above_hull_meV_per_atom": 28, "magnetic_order": "none"}, "notes_on_the_results": {"notes": ["The conductivity isn't settled, since the fitted force constants give imaginary phonons, among them one of 18i cm⁻¹ at Γ, with 88% of its kinetic energy on Cu, so the crystal may be unstable at 0 K in this method, though the error from the fit or the k-points can be as large in a soft mode.", "With the imaginary modes simply left out, phono3py gives 2.9 W/(m K) at 300 K, as a mean over directions, with principal values from 2.3 to 3.4. That is by relaxation times and tunnelling, and without four-phonon scattering. It may be far off, and counts as no value. In our test in DFT, five real crystals with modes of up to 110i cm⁻¹ came out at 0.3 to 1.9 times their measured conductivities.", "In its harmonic spectrum, by frozen waves, a mode at Γ or on the zone's boundary is too soft, beside the calculation's noise, to be sure of its frequency or that it's real.", "The remaining notes are on the crystal's structure and ground state.", "Another structure of this formula, one from the Materials Project in space group C2/c, lies 26 meV per atom below the crystal."]}, "run_times": {"this_property": ["Drawing of randomly displaced supercells: 2 s on 4 vCPUs (AMD EPYC).", "r²SCAN single point, 110 runs: from 7 s (48 atoms, 12 k-points) to 25 s (60 atoms, 16 k-points) on 16 vCPUs (AMD EPYC), summing to 25 min.", "r²SCAN single point, 36 runs (36 atoms): from 23 s (12 k-points) to 39 s (18 k-points) on 4 vCPUs (AMD EPYC), summing to 19 min.", "r²SCAN DFPT permittivity and Born charges with their ground state (12 atoms, 180 k-points, further k-points of its own for the field's response): 35 s on 16 vCPUs (AMD EPYC).", "phono3py, harmonic phonons, after a fit of force constants to given forces (12 atoms, 729 q-points): 3.3 min on 16 vCPUs (AMD EPYC).", "phono3py, phonon Boltzmann transport by relaxation times with three-phonon scattering, after a fit of force constants to given forces (12 atoms, 729 q-points): 8.3 min on 16 vCPUs (AMD EPYC).", "Together these used 11 vCPU-hours."]}}